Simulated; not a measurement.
{"formula": "Rb2NaCoF6", "space_group": "Immm", "property": "phonon spectrum", "method": {"name": "harmonic phonons by finite displacements in r²SCAN+U", "program": "The DFT code for the forces and phonopy 4.13 for the interpolation, with our own scripts for the force constants and sums", "known_error": "In our tests of r²SCAN on magnetic insulators, mostly with a U, the highest optical frequency at Γ, without any longitudinal shift, was typically 1% from the measured one and at worst 35% (17 crystals), and the entropy, which lacks the spins' part, up to 22% too low (4)."}, "notes": ["The force constants are from frozen waves at 5 distinct wavevectors, on a superlattice that is at least 11 Å across.", "The LO–TO splitting is from Born charges and ε∞ found by perturbation theory with PBEsol+U, on the crystal as relaxed in PBEsol+U, with a U of 3.32 eV on Co, so the longitudinal modes and the highest frequency are less sure than the rest.", "The optical frequencies at Γ are without the shift of the longitudinal modes.", "The sums over the modes are given whether or not the crystal survives to each temperature, and leave out anharmonicity, thermal expansion and the spins' part.", "An instability between the calculated wavevectors could be missed, as could a weak one to a uniform strain.", "The Debye temperature is that of a Debye spectrum with the same mean frequency, and can lie far from the usual one, which rests on the sound waves.", "The dispersion's lines are in the reciprocal axes of the conventional cell, and run from Γ up to the wave that doubles the primitive cell. A point with * is interpolated, which is least sure for the lowest branches, and can make a real mode imaginary. At ζ = 0 the longitudinal modes have their shift for that direction.", "Wavevectors q are in the reciprocal axes of the conventional cell.", "The remaining notes are on the crystal's structure and ground state.", "In our tests on five chlorides and bromides, the gap in r²SCAN with a U was up to 1.5 eV too narrow. We have tested no fluoride, whose gap may be several eV too narrow.", "r²SCAN+U can choose the wrong magnetic order, or give one to a crystal that really has none.", "With a U, an order of the d orbitals can distort a crystal far more than it really does."], "caution": "Some of these results are doubtful; see the notes after them.", "values": {"has_imaginary_modes": false, "highest_frequency_cm-1": 544, "optical_frequencies_at_gamma_cm-1": [91, 94, 94, 95, 96, 102, 110, 114, 114, 170, 175, 177, 186, 213, 214, 215, 241, 251, 266, 277, 278, 286, 371, 448, 467, 484, 521], "highest_longitudinal_frequency_at_gamma_cm-1": 544, "frequencies_at_zone_boundary_cm-1": {"q = (0, 1/2, 1/2)": [60, 68, 69, 80, 89, 94, 111, 118, 118, 119, 120, 139, 173, 188, 194, 207, 210, 211, 216, 248, 253, 270, 276, 286, 298, 386, 444, 452, 520, 537], "q = (1/2, 0, 1/2)": [63, 69, 69, 81, 90, 96, 109, 113, 118, 121, 123, 139, 171, 193, 196, 206, 208, 212, 218, 248, 254, 270, 274, 282, 299, 387, 439, 472, 520, 526], "q = (0, 0, 1)": [77, 77, 80, 84, 85, 98, 102, 102, 112, 131, 132, 137, 140, 179, 183, 192, 201, 207, 213, 223, 234, 284, 284, 285, 319, 421, 464, 468, 485, 516], "q = (1/2, 1/2, 0)": [77, 78, 79, 83, 85, 96, 102, 102, 103, 130, 131, 135, 183, 184, 189, 200, 213, 213, 228, 251, 267, 284, 291, 299, 314, 401, 449, 472, 496, 515]}, "dispersion_cm-1": {"(ζ, 0, 0)": {"ζ = 0": [0, 0, 0, 91, 94, 94, 95, 96, 102, 110, 113, 131, 170, 175, 181, 186, 213, 215, 241, 250, 251, 266, 278, 286, 294, 371, 448, 484, 521, 530], "ζ = 1/2*": [45, 65, 85, 86, 91, 95, 108, 110, 111, 121, 123, 133, 169, 190, 191, 206, 212, 217, 229, 242, 243, 264, 274, 300, 300, 383, 452, 472, 519, 519], "ζ = 1": [77, 77, 80, 84, 85, 98, 102, 102, 112, 131, 132, 137, 140, 179, 183, 192, 201, 207, 213, 223, 234, 284, 284, 285, 319, 421, 464, 468, 485, 516]}, "(0, ζ, 0)": {"ζ = 0": [0, 0, 0, 91, 94, 94, 95, 96, 102, 113, 114, 130, 170, 176, 177, 186, 214, 215, 241, 251, 251, 266, 277, 286, 292, 371, 448, 467, 521, 544], "ζ = 1/2*": [40, 66, 82, 85, 91, 94, 107, 110, 118, 118, 122, 133, 174, 185, 190, 207, 212, 219, 230, 232, 250, 266, 274, 298, 301, 384, 452, 452, 518, 533], "ζ = 1": [77, 77, 80, 84, 85, 98, 102, 102, 112, 131, 132, 137, 140, 179, 183, 192, 201, 207, 213, 223, 234, 284, 284, 285, 319, 421, 464, 468, 485, 516]}, "(0, 0, ζ)": {"ζ = 0": [0, 0, 0, 91, 94, 94, 95, 96, 102, 110, 114, 132, 170, 175, 177, 186, 213, 214, 241, 249, 251, 266, 277, 278, 298, 371, 467, 484, 509, 521], "ζ = 1/2*": [49, 49, 81, 87, 89, 90, 96, 107, 108, 114, 121, 147, 156, 178, 180, 189, 211, 212, 214, 232, 244, 275, 281, 281, 304, 393, 467, 485, 492, 521], "ζ = 1": [77, 77, 80, 84, 85, 98, 102, 102, 112, 131, 132, 137, 140, 179, 183, 192, 201, 207, 213, 223, 234, 284, 284, 285, 319, 421, 464, 468, 485, 516]}}, "density_of_states": {"bin_width_cm-1": 40, "percent_of_modes": [1, 8, 23, 8, 11, 14, 11, 8, 0, 3, 0, 6, 5, 2]}, "mean_frequency_cm-1": 219, "mean_frequency_by_element_cm-1": {"Rb": 89, "Na": 212, "Co": 282, "F": 252}, "debye_temperature_of_the_mean_frequency_K": 419, "widest_gap_cm-1": 52, "branch_groups": [{"branches": 25, "range_cm-1": [0, 319], "kinetic_energy_percent": {"F": 56, "Rb": 24, "Na": 12}}, {"branches": 1, "range_cm-1": [371, 421], "kinetic_energy_percent": {"F": 97}}, {"branches": 4, "range_cm-1": [439, 544], "kinetic_energy_percent": {"F": 75, "Co": 25}}], "zero_point_energy_meV_per_atom": 40.6, "vibrational_free_energy_meV_per_atom": {"50 K": 40, "100 K": 37, "200 K": 21, "298 K": -6, "600 K": -127, "1000 K": -346}, "vibrational_entropy_J_per_K_mol_atoms": {"50 K": 3.0, "100 K": 9.7, "200 K": 21.3, "298 K": 29.8, "600 K": 46.1, "1000 K": 58.6}, "isochoric_heat_capacity_J_per_K_mol_atoms": {"50 K": 6.2, "100 K": 13.3, "200 K": 19.9, "298 K": 22.3, "600 K": 24.2, "1000 K": 24.7}, "isochoric_specific_heat_at_298_K_J_per_g_K": 0.607, "mean_on_site_force_constant_N_per_m": {"Rb": 44, "Na": 64, "Co": 362, "F": 91}, "rms_displacement_along_one_axis_at_298_K_Å": {"Rb": 0.12, "Na": 0.104, "Co": 0.085, "F": 0.126}, "rms_displacement_along_one_axis_at_0_K_Å": {"Rb": 0.049, "Na": 0.061, "Co": 0.04, "F": 0.069}, "rms_displacement_by_axis_at_298_K_Å": {"Rb": {"a": 0.122, "b": 0.122, "c": 0.116}, "Na": {"a": 0.105, "b": 0.104, "c": 0.103}, "Co": {"a": 0.088, "b": 0.085, "c": 0.084}, "F": {"a": 0.129, "b": 0.128, "c": 0.122}}}, "structure": {"cell": {"a": 5.897, "b": 5.955, "c": 8.448}, "sites": [["Rb", "4i", 0, 0, 0.2508], ["Na", "2b", 0, 0.5, 0.5], ["Co", "2d", 0.5, 0, 0.5], ["F", "4j", 0.5, 0, 0.269], ["F", "8n", 0.2262, 0.2697, 0]], "relaxed_in": "r²SCAN+U (U = 2.3 eV on Co)", "starting_structure": "a calculated one from the Materials Project"}, "ground_state": {"method": "r²SCAN+U", "program": "dft", "energy_above_hull_meV_per_atom": 0, "magnetic_order": "antiferromagnetic"}, "notes_on_the_results": {"notes": ["The zone's boundary is listed only where a wave doubles the cell. The softest mode there has 69% of its kinetic energy on Rb and 30% on F, and moves the atoms mostly along a. Rb moves furthest.", "The forces are those of its calculated antiferromagnetic order at 0 K.", "Its d or f orbitals are ordered, and how its modes split depends on which of their states the search found.", "The remaining notes are on the crystal's structure and ground state.", "The crystal's structure is within 0.1 Å of space group Fm-3m.", "The crystal's relaxation began in space group Fm-3m with 10 atoms in the primitive cell, and didn't keep that symmetry."]}, "run_times": {"this_property": ["r²SCAN+U single point, 48 runs (spin-polarised): from 17 s (20 atoms, 108 k-points) to 2.1 min (40 atoms, 54 k-points) on 16 vCPUs, summing to 47 min.", "PBEsol+U single point, 4 runs (20 atoms, spin-polarised): from 10 s to 19 s (both of those: 24 k-points, light settings) on 4 vCPUs (AMD EPYC), summing to 54 s.", "PBEsol+U search for the lowest filling of the orbitals, 2 runs (20 atoms, 8 k-points, spin-polarised, light settings): 5 to 31 s each on 4 vCPUs (AMD EPYC).", "PBEsol+U relaxation, 2 runs (20 atoms, spin-polarised): 10 s (36 k-points, 6 steps) and 13 s (150 k-points, 2 steps) on 16 vCPUs (AMD EPYC).", "PBEsol+U single point with band energies, 2 runs (20 atoms, 150 k-points, spin-polarised): 12 s (bands at 29 k-points) and 19 s (bands at 72 k-points) on 16 vCPUs (AMD EPYC).", "PBEsol+U DFPT permittivity and Born charges with their ground state (20 atoms, 72 k-points, 288-point k-mesh for the field's response in a reduced basis, spin-polarised): 3.8 min on 16 vCPUs (AMD EPYC).", "phonopy, phonon spectrum and thermal properties from given force constants (10 atoms): 3 s on 4 vCPUs (AMD EPYC).", "phonopy, phonon density of states from given force constants (10 atoms): 2 s on 4 vCPUs (AMD EPYC).", "phonopy, phonon dispersion from given force constants (10 atoms): 2 s on 4 vCPUs (AMD EPYC).", "Together these used 14 vCPU-hours."]}}